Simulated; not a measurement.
{"formula": "LiCoO2", "space_group": "R-3m", "property": "the electronic and static permittivities, Born charges and optical vibrations at Γ", "method": {"name": "the dielectric response, starting from the crystal as relaxed in r²SCANh", "program": "our DFT code", "run_in": "r²SCANh", "as_run": ["Our DFT code calculated the response to a field and the vibrations at Γ by perturbation theory in r²SCANh, for the relaxed crystal."], "by_quantity": ["birefringence: r²SCANh, of the electrons alone, at long wavelengths; in size", "refractive index: r²SCANh, of the electrons alone, at long wavelengths"], "in_general": "Perturbation theory gives the electronic permittivity and, except in most magnets, the Born charges. Where it can't take the ground state's functional, another stands in. Harmonic vibrations give the ions' part. Against measurements, r²SCAN's electronic permittivity was typically 5% off (HSE06's 2%), at worst 31% high or 66% low, and the top frequency 3%. Across 120 crystals, r²SCAN's static permittivity was typically 4% off below 20, and 21% above. Our DFT code gives the electrons' response and force constants. A repeat uses VASP. Our own scripts take slopes where runs give only forces or Berry phases, impose symmetry and sum rules, find the modes, and apply Gonze and Lee's formulas."}, "notes": ["Our DFT code calculated the response to a field and the vibrations at Γ by perturbation theory in r²SCANh, for the relaxed crystal."], "structure": {"cell": {"a": 2.796, "c": 13.951}, "sites": [["Li", "3a", 0, 0, 0], ["Co", "3b", 0, 0, 0.5], ["O", "6c", 0, 0, 0.2395]], "relaxed_in": "r²SCANh", "starting_structure": "a measured one from the Crystallography Open Database"}, "values": {"electronic_permittivity": 5.12, "static_permittivity": 12.1, "refractive_index": 2.264, "birefringence": 0.548, "lowest_optical_vibration_at_Γ_in_cm⁻¹": 250, "highest_vibration_at_Γ_without_the_longitudinal_shift_in_cm⁻¹": 627, "highest_vibration_at_Γ_with_the_longitudinal_shift_in_cm⁻¹": 727}, "notes_on_the_results": {"notes": ["Electronic permittivity ε∞, with the ions held: 5.91 in the plane of a and b and 3.55 along c, with a mean of 5.12. Well below the gap and above the vibrations, the mean gives a refractive index of 2.264, and the birefringence is 0.548, with the lower index for a field along c.", "Born charges in e, as means over directions: Li +1.30 (principal values +1.13, +1.13 and +1.65), Co +2.38 (principal values +1.07, +3.04 and +3.04), O −1.84 (principal values −2.08, −2.08 and −1.36).", "Static permittivity, with the ions free and the cell held: 13.7 in the plane of a and b and 8.93 along c, with a mean of 12.1. Of the 6.98 that the ions add to the mean, 2.88 comes from the vibration at 250 cm⁻¹ (kinetic energy 93% Li), 2.30 from that at 567 cm⁻¹ (66% O and 34% Co) and 1.68 from that at 417 cm⁻¹ (87% Li and 13% O). The polar vibrations' mean frequency, weighted by what each adds and taken over inverse squares, is 332 cm⁻¹.", "Optical vibrations at Γ, without the longitudinal shift, in cm⁻¹: 250* (×2), 417*, 517 (×2), 567* (×2), 622*, 627. Those marked * are infrared-active. The lowest one's kinetic energy is 93% Li, and the highest one's 100% O. With the field that a long polar wave brings, the highest frequency in any direction is 727 cm⁻¹, and that vibration's kinetic energy is 67% O and 27% Co."]}, "run_times": {"this_calculation": ["Our DFT code, r²SCANh DFPT Γ-point phonons with their ground state (4 atoms, 500 k-points): 4.6 min on 16 vCPUs (Intel Xeon).", "Our DFT code, r²SCANh single point (4 atoms, 196 k-points): 4 s on 16 vCPUs (AMD EPYC).", "Our DFT code, r²SCANh DFPT permittivity and Born charges with their ground state (4 atoms, 196 k-points): 18 s on 16 vCPUs (AMD EPYC).", "Together these used 79 vCPU-minutes."]}}